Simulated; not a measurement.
{"formula": "NiPd5Au2", "space_group": "Pbam", "property": "relaxed structure and formation energy", "method": {"name": "r²SCAN", "program": "dft", "known_error": "On magnetic metals in our tests, it missed measured formation enthalpies by 0.08 eV per atom and volumes by 2% on average. Its competing phases and elements may have used any of our builds. Put on one zero, their energies agreed within 0.13 meV per atom in nine of ten, but about one magnetic run in fifty ended in another state."}, "notes": ["A learned potential took the relaxation's first steps, and DFT finished it. No distortion of lower symmetry was looked for, except any that an order of spins or orbitals brings, so the crystal may be unstable against one.", "The values with spin–orbit coupling rest on a further run, with no atom moved and the spins started along c. All the others leave it out.", "The hull is built from a list of measured and predicted phases of these elements, in the same method. Most of those were relaxed by a learned potential and then loosely by DFT, which in a few left the potential's cell as it was.", "In our tests the cohesive energies of 22 transition metals missed by 0.4 eV per atom on average, and a compound carries its elements' errors in proportion.", "The states at the Fermi level are averaged over about 0.1 eV.", "A label such as Pd1 counts that element's sites, in the structure's order.", "The formation energy is relative to ferromagnetic fcc Ni, fcc Pd (ferromagnetic in r²SCAN, unlike the real metal; the moments lower that metal by about 10 meV per Pd atom) and fcc Au.", "Our list of phases has no other structure of this formula, so none was compared.", "r²SCAN can give a metal moments that are too large, or that the real one lacks, and can choose the wrong order."], "values": {"formation_energy_eV_per_atom": -0.043, "energy_above_hull_meV_per_atom": 24, "cohesive_energy_eV_per_atom": 4.04, "band_gap_eV": 0.0, "states_at_fermi_level_per_eV_per_atom": 0.63, "unenhanced_sommerfeld_coefficient_mJ_per_K2_per_mol_of_atoms": 1.48, "density_g_per_cm3": 13.47, "volume_Å3_per_atom": 15.18, "magnetic_order": "ferromagnetic", "kind_of_order_is_decided_in_this_method": true, "net_moment_μB_per_formula_unit": 1.95, "formation_energy_with_spin_orbit_eV_per_atom": -0.051, "band_gap_with_spin_orbit_eV": 0.0, "states_at_fermi_level_with_spin_orbit_per_eV_per_atom": 0.67, "dimensions_of_bonding": 3, "is_polar": false, "nearest_neighbours_Å": {"Ni–Pd": 2.71, "Pd–Au": 2.73}, "neighbours": {"Ni": "8 Pd (2 at 2.71, 4 at 2.74 and 2 at 2.79 Å) and 4 Au at 2.78 Å [cuboctahedron]", "Pd1": "4 Au at 2.77 Å, 6 Pd (4 at 2.78 and 2 at 2.83 Å) and 2 Ni at 2.79 Å [cuboctahedron]", "Pd2": "1 Ni at 2.71 Å, 4 Au (2 at 2.75 and 2 at 2.81 Å) and 7 Pd at 2.76 to 2.84 Å [cuboctahedron]", "Pd3": "4 Au (1 at 2.73, 1 at 2.76 and 2 at 2.82 Å), 2 Ni at 2.74 Å and 6 Pd (2 at 2.76, 2 at 2.78 and 2 at 2.84 Å) [cuboctahedron]", "Au": "10 Pd at 2.73 to 2.82 Å and 2 Ni at 2.78 Å [cuboctahedron]"}, "shortest_distances_of_other_pairs_Å": {"Au–Au": 3.92, "Ni–Ni": 3.93}, "lowest_mixture_of_other_formulas": [{"formula": "PdAu", "space_group": "I4_1/amd", "share_of_atoms": 0.5, "formation_energy_eV_per_atom": -0.111, "structure_is_from": "our own calculations"}, {"formula": "NiPd3", "space_group": "P4/mmm", "share_of_atoms": 0.5, "formation_energy_eV_per_atom": -0.023, "structure_is_by_analogy": true}], "energy_above_that_mixture_meV_per_atom": 24}, "structure": {"cell": {"a": 5.579, "b": 11.082, "c": 3.928}, "sites": [["Ni", "2a", 0, 0, 0], ["Pd", "2c", 0, 0.5, 0], ["Pd", "4g", -0.0006, 0.2449, 0], ["Pd", "4h", 0.2557, 0.6215, 0.5], ["Au", "4h", 0.2506, 0.8756, 0.5]], "relaxed_in": "r²SCAN", "before_relaxation": {"source": "a calculated one from the Alexandria database", "space_group": "Pbam", "cell": {"a": 5.673, "b": 11.325, "c": 3.897}, "sites": [["Ni", "2a", 0, 0, 0], ["Pd", "2c", 0, 0.5, 0], ["Pd", "4g", 0.0062, 0.2471, 0], ["Pd", "4h", 0.2497, 0.6228, 0.5], ["Au", "4h", 0.2424, 0.8775, 0.5]]}}, "run_times": {"relaxation_and_ground_state": ["The learned potential PET-OMat, first guess at the structure, which DFT may not use (16 atoms): 13 s on 4 vCPUs (AMD EPYC).", "r²SCAN single point, 2 runs (16 atoms): 26 s (180 k-points, light settings) and 33 s (32 k-points, spin-polarised) on 4 vCPUs (Intel Xeon).", "r²SCAN single point, 18 runs (spin-polarised): from 20 s (16 atoms, 180 k-points, light settings) to 9.8 min (64 atoms, 64 k-points, light settings) on 16 vCPUs, summing to 40 min.", "r²SCAN relaxation, 5 runs (spin-polarised): from 59 s (16 atoms, 180 k-points, 6 steps) to 18 min (64 atoms, 168 k-points, 5 steps) on 16 vCPUs, summing to 25 min.", "r²SCAN single point with band energies (16 atoms, 672 k-points, bands at 179 k-points, spin-polarised): 2.8 min on 16 vCPUs (Intel Xeon).", "r²SCAN single point with density of states (16 atoms, 108 k-points, 864-point k-mesh for the density of states, spin-polarised): 71 s on 16 vCPUs (Intel Xeon).", "r²SCAN+SOC single point with density of states (16 atoms, 108 k-points, 864-point k-mesh for the density of states): 3.8 min on 16 vCPUs (Intel Xeon).", "Together these used 20 vCPU-hours."]}}